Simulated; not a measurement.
{"formula": "PtZn2", "space_group": "Cmcm", "property": "optical response and colour of a metal", "method": {"name": "r²SCAN", "program": "dft", "known_error": "In our tests on 21 metals, its reflectance near 633 nm missed the measured one by 4 percentage points in the median, but by 19 to 28 in copper, TiN and AuAl₂, and in an earlier test by 38 in VN."}, "notes": ["The spectrum is that of independent particles, without local fields or spin–orbit coupling. The free electrons' damping isn't calculated, but taken as 0.1 eV. The transitions between bands are smeared by 0.1 eV, and their lifetimes, which would smooth peaks and dips, are left out.", "A reflectance is a flat surface's at normal incidence, and the colour is that of its mirror reflection in daylight. They and ε are means over polarisations. The film is free-standing and has that mean ε, and the sunlight is AM1.5G. The sphere is far smaller than the wavelength, and a value for a range is a mean over photon energy.", "The lowest plasmon is taken as the first energy at which ε₁ rises through zero with an ε₂ under 2, or under 5 if that zero is sharp. The strongest peak of energy loss can lie far higher. Over 8 eV ε₁ often grazes zero, so the plasmon can be many eV wide, and another zero could have counted. Its energy hasn't been tested against measurement."], "caution": "The crystal's structure or ground state is in some doubt; see the notes after the results.", "values": {"unscreened_plasma_energy_of_free_electrons_eV": 6.45, "least_unscreened_plasma_energy_over_polarisations_eV": 5.67, "polarisation_of_plasmon_and_onset": "along a", "lowest_plasmon_eV": 15.46, "interband_onset_eV": null, "reflectance_percent": {"450 nm": 45, "550 nm": 59, "633 nm": 67, "650 nm": 68}, "permittivity_at_633_nm": {"ε1": -9.9, "ε2": 13}, "interband_ε2": {"0.5 eV": 76, "0.75 eV": 45, "1 eV": 30, "1.25 eV": 25, "1.5 eV": 20, "2 eV": 12, "3 eV": 12, "5 eV": 7.8}, "plasmonic_quality_−ε1/ε2_at_633_nm": 0.74, "colour_CIELAB": {"L*": 82, "a*": 2, "b*": 13, "C*": 13}, "sunlight_absorbed_by_an_opaque_piece_percent": 33, "daylight_through_a_10_nm_film_percent": 35, "width_of_hyperbolic_range_eV": 0.0, "absorption_of_a_small_sphere_in_water_um2_per_um3": {"400 to 700 nm": 21, "700 to 1350 nm": 4.3}, "mean_interband_ε2_from_800_to_2500_nm": 37}, "structure": {"cell": {"a": 3.584, "b": 12.131, "c": 3.894}, "sites": [["Pt", "4c", 0, 0.0945, 0.25], ["Zn", "4c", 0, 0.4257, 0.25], ["Zn", "4c", 0, 0.7551, 0.25]], "relaxed_in": "r²SCAN", "starting_structure": "a calculated one from the Alexandria database"}, "ground_state": {"method": "r²SCAN", "program": "dft", "energy_above_hull_meV_per_atom": 0, "magnetic_order": "none"}, "notes_on_the_results": {"notes": ["The free electrons' plasma energy is 6.45 eV (7.4 along a, 5.7 along b and 6.2 along c). The plasmon is given for light polarised along a, where the crystal conducts best. That polarisation's ε₁ first rises through zero at 3.68 eV, but with an ε₂ of 7.5 that is too damped to count as a plasmon. The lowest zero that is sharp, or has little loss, is the plasmon at 15.46 eV.", "Up to 8 eV, the mean ε₂ of the transitions between bands has local peaks of 77 at 0.5 eV and 12 at 3.1 eV. For light polarised along a, the ε₂ of the transitions between bands is already over 1 at 0.3 eV, the lowest energy that is looked at, so no onset is given. A clear window, in which it stays under 1 just above the plasmon, is looked for only where the plasmon lies under 5 eV.", "At 633 nm, by axis, ε is −17 + 7.8i along a, −4.1 + 15i along b and −8.2 + 18i along c. Depending on the polarisation, it reflects 83% along a, 55% along b and 62% along c, a contrast of 28 points.", "The absorption of a small sphere of it in water has no strong, clear peak between 0.5 and 5 eV, but rises to 63 μm² per μm³ by 5 eV. The sphere's plasmon needs ε₁ near −3.5 and a small ε₂.", "From 2.39 eV to 3.13 eV, ε₁ is negative for one polarisation and positive for another, and that is the widest of several such stretches. But to count as hyperbolic it has to be larger in size than ε₂ in both, and no such range is 0.05 eV wide. Within that stretch it comes nearest at 2.76 eV, where ε is −2.8 + 7.4i along a, 3.9 + 12i along b and −0.82 + 12i along c.", "The remaining notes are on the crystal's structure and ground state.", "Learned potentials relaxed some other structures of this formula and put them higher, and DFT didn't calculate them, so one may still be lower."]}, "run_times": {"this_property": ["r²SCAN single point with independent-particle optics (6 atoms, 672 k-points, 336-point k-mesh for the optics, 81 bands, k·p interpolation between the k-points): 65 s on 4 vCPUs (AMD EPYC)."]}}